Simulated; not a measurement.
{"formula": "K2SrP4O12", "space_group": "I-4", "property": "point defect", "of": {"defect": "interstitial H"}, "method": {"name": "DD-RSH-CAM supercell at one k-point, with the atoms held where r²SCAN left them after a search in PBEsol, and corrected for its size", "program": "VASP 6.6.1, with our DFT code for the band gap and the permittivities, and pydefect 0.10.1 for the correction", "known_error": "Hydrogen's levels were 0.13 eV from measured ones on average in eight semiconductors, though in wide gaps it came out deep where a shallow state is also seen."}, "notes": ["Charges from +1 to −1 were calculated, in a supercell of 76 atoms whose images lie 10.5 Å apart. There, at one k-point, VASP relaxed eleven defect structures with PBEsol, and then, with r²SCAN, the best at each charge that the defect held. A relaxation stops, often at its first step in the second functional, once it is predicted to gain under 4 meV more in the first or 8 meV in the second, and that gain is counted. One that runs out of steps may have up to 50 meV left. The size correction (after Kumagai and Oba) uses a static permittivity of 5.5 to 6.1 by axis.", "VASP then ran DD-RSH-CAM on four of the defect's structures and on the perfect cell, with the atoms held. Those are the states that were stable in r²SCAN or might become so, and the hybrid hasn't tested any other charge. The valence-band top is the perfect cell's highest level, moved by r²SCAN's step from its k-point to the true top, and the gap of 10.7 eV is DD-RSH-CAM's by our DFT code. DD-RSH-CAM's share of exact exchange falls from 100% at short range to 43% at long range, which is the inverse of the crystal's electronic permittivity, and is half way between at 0.3 Å.", "Only a few of its possible places were calculated, so a lower one may have been missed. Only the nearest neighbours are listed, so longer bonds may be left out.", "In our tests on nine oxides of Zn, Cd or main-group metals, DD-RSH-CAM's gap was always wider than the measured one, by 0.7 eV on average. So this gap may be too wide, and levels may lie nearer one edge or both than is given.", "The remaining notes are on the crystal's structure and ground state.", "The gap in r²SCAN is typically 20 to 30% too narrow, by our tests."], "caution": "Some of these results are doubtful; see the notes after them.", "values": {"host_band_gap_eV": 10.71, "stable_charges": [1, -1], "transition_levels": [{"charges": "+1/-1", "above_valence_band_eV": 6.61, "below_conduction_band_eV": 4.1}]}, "structure": {"cell": {"a": 7.441, "c": 10.164}, "sites": [["K", "4e", 0, 0, 0.1737], ["Sr", "2c", 0, 0.5, 0.25], ["P", "8g", 0.1586, 0.2193, 0.5338], ["O", "8g", 0.0535, 0.8045, 0.5651], ["O", "8g", 0.1134, 0.6926, 0.0415], ["O", "8g", 0.1887, 0.7521, 0.3369]], "relaxed_in": "r²SCAN", "starting_structure": "a measured one from the Crystallography Open Database"}, "ground_state": {"method": "r²SCAN", "program": "our DFT code", "energy_above_hull_meV_per_atom": 0, "magnetic_order": "none"}, "notes_on_the_results": {"notes": ["As the Fermi level rises through the gap, the defect's charge goes from +1 to −1. (+1/−1) lies 6.61 eV above the valence-band top and 4.10 eV below the conduction-band bottom. It takes more than one electron at once (negative U), and there the charge 0 lies 1.78 eV higher.", "Counting from the valence-band top, the study from r²SCAN's energies, in HSE06's gap of 7.6 eV, has (+1/−1) at 4.31 eV. That puts (+1/−1) 3.33 eV below HSE06's conduction-band bottom.", "At a charge of +1, it has 1 O at 1.07 Å. At a charge of −1, it has 1 P at 1.40 Å, and one P atom has moved 1.1 Å towards it.", "At a charge of −1, DD-RSH-CAM leaves a force of 1.5 eV/Å, net of any in the perfect cell, on an atom, so that state might gain up to some tenths of an eV by relaxing."]}, "run_times": {"this_property": ["Our DFT code, r²SCAN DFPT permittivity and Born charges with their ground state (19 atoms, 45 k-points): 67 s on 16 vCPUs (AMD EPYC).", "Our DFT code, RPA@r²SCAN dielectric matrix at one q-point with its ground state (19 atoms, 4 k-points, 1,174 empty bands, 150 eV screening cutoff): 48 s on 16 vCPUs (AMD EPYC).", "Our DFT code, DD-RSH-CAM single point (19 atoms, 16 k-points): 18 s on 16 vCPUs (AMD EPYC).", "Our DFT code, DD-RSH-CAM's screened stand-in single point with band energies (19 atoms, 16 k-points, bands at 1 k-point): 22 s on 16 vCPUs (AMD EPYC).", "Our DFT code, r²SCAN single point (19 atoms, 45 k-points): 7 s on 4 vCPUs (Intel Xeon).", "Our DFT code, HSE06 single point with band energies (19 atoms, 16 k-points, bands at 1 k-point): 42 s on 16 vCPUs (Intel Xeon).", "Our DFT code, r²SCAN single point with band energies (19 atoms, 4×4×4 k-mesh, bands at 4 k-points): 13 s on 4 vCPUs (Intel Xeon).", "Our DFT code, r²SCAN DFPT Γ-point phonons, permittivity and Born charges with their ground state (19 atoms, 45 k-points): 7.2 min on 16 vCPUs (Intel Xeon).", "pydefect, finite-size charge corrections, 20 runs: 2 to 5 s each on 4 vCPUs (AMD EPYC), summing to 57 s.", "Its runs, timed or not, include those on the perfect crystal, and the semilocal search for the defect's structures."]}}